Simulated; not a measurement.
{"formula": "CaAg9Sn2", "space_group": "R-3m", "property": "electric field gradients and quadrupole couplings", "method": {"name": "r²SCAN", "program": "dft", "known_error": "In our tests on 74 crystals, 83 quadrupole couplings of various elements lay typically 10% from the measured ones, and within 25% four times in five, though small ones can be far off."}, "notes": ["The gradients are for atoms at rest. Vzz is the tensor's principal value of largest size. A coupling is the size of eQVzz/h, for the isotope's tabulated quadrupole moment Q (Stone, IAEA, INDC(NDS)-0833, 2021). A site's number counts its element's sites in the structure's order.", "Spin–orbit coupling is left out, which can move the gradients at and beside Sn. In our tests it moved some heavy elements' by next to nothing, and Bi's in Bi₂Se₃ by over half.", "The remaining notes are on the crystal's structure and ground state.", "r²SCAN puts grey tin, the reference for Sn, about 0.1 eV per atom too far below white tin, the metal (against the real difference in Mehl et al., arXiv:2010.07168). So a metal's formation energy can be about 0.1 eV too high for each Sn atom, as our fit to measured intermetallics also finds, with a wide scatter. That changes its energy above the hull only where elemental Sn is a competing phase."], "caution": "Some of these results are doubtful; see the notes after them.", "values": {"sites": {"Ca": {"Vzz_1e21_V_per_m2": 1.35, "asymmetry": 0.0, "Vzz_axis": "along c", "isotope": "43Ca", "quadrupole_coupling_size_MHz": 1.33, "highest_NQR_line_MHz": 0.286}, "Ag1": {"Vzz_1e21_V_per_m2": -7.27, "asymmetry": 0.0}, "Ag2": {"Vzz_1e21_V_per_m2": -11.5, "asymmetry": 0.0}, "Ag3": {"Vzz_1e21_V_per_m2": -7.75, "asymmetry": 0.39}, "Sn": {"Vzz_1e21_V_per_m2": -3.86, "asymmetry": 0.0}}}, "structure": {"cell": {"a": 5.587, "c": 27.19}, "sites": [["Ca", "3a", 0, 0, 0], ["Ag", "3b", 0, 0, 0.5], ["Ag", "6c", 0, 0, 0.334], ["Ag", "18h", 0.1646, 0.8354, 0.2486], ["Sn", "6c", 0, 0, 0.1439]], "relaxed_in": "r²SCAN", "starting_structure": "a calculated one from the Alexandria database"}, "ground_state": {"method": "r²SCAN", "program": "dft", "energy_above_hull_meV_per_atom": 107, "magnetic_order": "none"}, "notes_on_the_results": {"notes": ["At Ag1, Ag2, Ag3 and Sn, a coarser mesh of k-points may change the gradient by up to a quarter, or by 0.04 × 10²¹ V/m² where it is small."]}, "run_times": {"this_property": ["r²SCAN single point with electric field gradients (12 atoms, 864 k-points): 8 s on 16 vCPUs (AMD EPYC).", "r²SCAN single point with electric field gradients (12 atoms, 392 k-points): 38 s on 4 vCPUs (Intel Xeon).", "Together these used 4.7 vCPU-minutes."]}}